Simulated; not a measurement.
{"formula": "LuVO4", "space_group": "I4_1/a", "property": "point defect", "of": {"defect": "interstitial H"}, "method": {"name": "DD-RSH-CAM supercell at one k-point, with the atoms held where r²SCAN left them after a search in PBEsol, and corrected for its size", "program": "Our DFT code for the hybrid's energies, with VASP 6.6.1 for the search and the defect's orbitals, our DFT code for the band gap and the permittivities, and pydefect 0.10.1 for the correction", "known_error": "This sort of defect wasn't checked systematically, but donors' levels deeper than 0.1 eV were 0.4 eV from measured ones on average, and anion vacancies' 0.2 eV. Those checks against measurement, and any on this hybrid's levels in the notes, took its energies from VASP, and weren't repeated with our DFT code's, which are used here."}, "notes": ["Charges from +1 to −1 were calculated, in a supercell of 60 atoms whose images lie 9.6 Å apart. There, at one mean-value k-point, away from Γ, VASP relaxed ten defect structures with PBEsol, and then, with r²SCAN, the best at each charge that the defect held. A relaxation stops, often at its first step in the second functional, once it is predicted to gain under 4 meV more in the first or 8 meV in the second, and that gain is counted. One that runs out of steps may have up to 50 meV left. The size correction (after Kumagai and Oba) uses a static permittivity of 12.2 to 17.7 by axis.", "Only its likeliest places were calculated, so a lower one may have been missed. Only the nearest neighbours are listed, so longer bonds may be left out.", "The remaining notes are on the crystal's structure and ground state.", "A real form can lie above another if it is made at high pressure or temperature. DFT can also misrank two forms, as r²SCAN puts rutile above anatase, and hcp Co above bcc.", "In our tests on thirteen oxides of pentavalent V, the gap in r²SCAN was from 13% narrower than the measured one to 30% wider, and more often wider."], "caution": "Some of these results are doubtful; see the notes after them.", "values": {"host_band_gap_eV": 5.36, "stable_charges": [1, 0], "transition_levels": [{"charges": "+1/0", "above_valence_band_eV": 2.72, "below_conduction_band_eV": 2.64}]}, "structure": {"origin_choice": 2, "cell": {"a": 4.97, "c": 10.991}, "sites": [["Lu", "4a", 0, 0.25, 0.125], ["V", "4b", 0, 0.25, 0.625], ["O", "16f", 0.1502, 0.006, 0.2938]], "relaxed_in": "r²SCAN", "starting_structure": "a calculated one from the Materials Project"}, "ground_state": {"method": "r²SCAN", "program": "our DFT code", "energy_above_hull_meV_per_atom": 21, "magnetic_order": "none"}, "notes_on_the_results": {"notes": ["VASP then ran DD-RSH-CAM on three of the defect's structures and on the perfect cell, with the atoms held. Those are the states that were stable in r²SCAN or might become so, and the hybrid hasn't tested any other charge. The valence-band top is the perfect cell's highest level, moved by r²SCAN's step from its k-point to the true top, and the gap of 5.4 eV is DD-RSH-CAM's by our DFT code. DD-RSH-CAM's share of exact exchange falls from 100% at short range to 21% at long range, which is the inverse of the crystal's electronic permittivity, and is half way between at 0.3 Å. Where a band edge is made of d levels whose shell isn't full, DD-RSH-CAM's gap can be far too wide: by 1 to 3 eV in the monoxides from MnO to NiO (Liu et al., 2020, J. Phys.: Condens. Matter 32, 015502). In our tests it is 0.7 eV too wide in TiO₂, whose shell is empty, and in LiCoO₂, whose cobalt has no moment, it is 6.5 eV where HSE06 gives 4.2. Our DFT code then ran each of VASP's DD-RSH-CAM supercells again, with its own PAW files, starting from VASP's spins, and sought no other spin. The hybrid's energies and forces, the potentials for its size corrections and the perfect cell's levels are all our DFT code's. VASP's runs give only the shapes and heights of the defect's orbitals, which decide whether a state counts, and the atoms' shares of the spin.", "As the Fermi level rises through the gap, the defect's charge goes from +1 to 0. (+1/0) lies 2.72 eV above the valence-band top and 2.64 eV below the conduction-band bottom. No negative state was found to be stable in the gap.", "Counting from the valence-band top, the study from r²SCAN's energies, in HSE06's gap of 4.2 eV, has (+1/0) at 2.94 eV. That puts (+1/0) 1.23 eV below HSE06's conduction-band bottom.", "At a charge of +1, it has 1 O at 1.04 Å. At a charge of 0, with one unpaired electron and 95% of the atoms' spin on one V, it has 1 O at 1.00 Å.", "At a charge of 0, DD-RSH-CAM leaves a force of 1.3 eV/Å, net of any in the perfect cell, on an atom, so that state might gain up to some tenths of an eV by relaxing.", "The remaining notes are on the crystal's structure and ground state.", "The crystal's relaxation began in space group C2/c with 12 atoms in the primitive cell, and ended within 0.03 Å of the higher symmetry of space group I4_1/a.", "The crystal lies 21 meV per atom above another structure of this formula, a measured one (COD 9013518) in space group I4_1/amd."]}, "run_times": {"this_property": ["Our DFT code, r²SCAN DFPT permittivity and Born charges with their ground state (12 atoms, 128 k-points, further k-points of its own for the field's response): 8 s on 16 vCPUs (AMD EPYC).", "Our DFT code, RPA@r²SCAN dielectric matrix at one q-point with its ground state (12 atoms, 9 k-points, 1,218 empty bands, 150 eV screening cutoff): 23 s on 16 vCPUs (AMD EPYC).", "Our DFT code, DD-RSH-CAM single point (12 atoms, 75 k-points): 35 s on 16 vCPUs (AMD EPYC).", "Our DFT code, DD-RSH-CAM's screened stand-in single point with band energies (12 atoms, 75 k-points, bands at 2 k-points): 51 s on 16 vCPUs (AMD EPYC).", "Our DFT code, r²SCAN single point (12 atoms, 75 k-points): 6 s on 4 vCPUs (AMD EPYC).", "Our DFT code, HSE06 single point with band energies (12 atoms, 75 k-points, bands at 2 k-points): 39 s on 16 vCPUs (AMD EPYC).", "Our DFT code, r²SCAN single point with band energies (12 atoms, 128 k-points, bands at 4 k-points): 9 s on 4 vCPUs (AMD EPYC).", "Our DFT code, r²SCAN DFPT Γ-point phonons, permittivity and Born charges with their ground state (12 atoms, 128 k-points, further k-points of its own for the field's response): 24 s on 16 vCPUs (AMD EPYC).", "pydefect, finite-size charge corrections, 14 runs: 2 to 3 s each on 4 vCPUs, summing to 31 s.", "Our DFT code, DD-RSH-CAM single point of a supercell, 4 runs (1 k-point): from 2.4 min (61 atoms) to 8.8 min (60 atoms) on 4 vCPUs (Intel Xeon), summing to 20 min.", "Its runs, timed or not, include those on the perfect crystal, and the semilocal search for the defect's structures."]}}